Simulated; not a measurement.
{"formula": "W2SeS3", "space_group": "P-6m2", "property": "phonon spectrum", "method": {"name": "harmonic phonons by finite displacements in r²SCAN+rVV10", "program": "The DFT code for the forces and phonopy 4.13 for the interpolation, with our own scripts for the force constants and sums", "known_error": "In our tests of r²SCAN on insulators without moments, the highest optical frequency at Γ, without any longitudinal shift, was typically 1.3% from the measured one (91 crystals) and the entropy at 298 K 1.2% (62), with nine in ten within about 6 and 4%, but one soft polar mode was 30% too low."}, "notes": ["The force constants are from frozen waves at 8 distinct wavevectors, on a superlattice that is at least 11 Å across.", "The LO–TO splitting is from Born charges and ε∞ found by perturbation theory with r²SCAN.", "The sums over the modes are given whether or not the crystal survives to each temperature, and leave out anharmonicity and thermal expansion.", "An instability between the calculated wavevectors could be missed, as could a weak one to a uniform strain.", "The Debye temperature is that of a Debye spectrum with the same mean frequency, and can lie far from the usual one, which rests on the sound waves.", "The dispersion's lines are in the reciprocal axes of the conventional cell, and run from Γ up to the wave that doubles the primitive cell. A point with * is interpolated, which is least sure for the lowest branches, and can make a real mode imaginary. At ζ = 0 the longitudinal modes have their shift for that direction.", "The values leave out spin–orbit coupling.", "The remaining notes are on the crystal's structure and ground state.", "With spin–orbit coupling a gap in r²SCAN+rVV10 is usually too narrow, so it needn't be nearer the real one than the gap without."], "caution": "Some of these results are doubtful; see the notes after them.", "structure": {"cell": {"a": 3.2, "c": 25.322}, "sites": [["W", "1a", 0, 0, 0], ["W", "1b", 0, 0, 0.5], ["W", "2h", "1/3", "2/3", 0.2457], ["Se", "2h", "1/3", "2/3", 0.4328], ["S", "2g", 0, 0, 0.1844], ["S", "2g", 0, 0, 0.307], ["S", "2h", "1/3", "2/3", 0.0613]], "relaxed_in": "r²SCAN+rVV10", "starting_structure": "a calculated one from the Alexandria database"}, "values": {"has_imaginary_modes": null, "highest_frequency_cm-1": 437, "optical_frequencies_at_gamma_cm-1": [16, 16, 18, 18, 24, 24, 28, 31, 42, 178, 178, 253, 253, 255, 293, 293, 294, 294, 295, 295, 317, 351, 351, 351, 351, 352, 352, 420, 422, 424, 434, 435, 437], "frequencies_at_zone_boundary_cm-1": {"A": [9, 9, 10, 10, 15, 17, 22, 22, 23, 23, 37, 40, 178, 178, 253, 253, 255, 293, 293, 294, 294, 295, 295, 317, 351, 351, 351, 351, 352, 352, 420, 422, 424, 434, 435, 437], "M": [108, 129, 130, 131, 133, 135, 142, 144, 146, 173, 174, 174, 201, 224, 246, 251, 272, 274, 319, 320, 321, 336, 337, 338, 341, 343, 346, 368, 368, 369, 370, 370, 371, 407, 407, 407], "L": [108, 129, 130, 131, 133, 135, 142, 144, 146, 173, 174, 174, 201, 224, 246, 251, 272, 274, 319, 320, 321, 336, 337, 338, 341, 343, 346, 368, 368, 369, 370, 370, 371, 407, 407, 407]}, "dispersion_cm-1": {"(ζ, 0, 0)": {"ζ = 0": [0, 0, 0, 16, 16, 18, 18, 24, 24, 28, 31, 42, 178, 178, 253, 254, 255, 293, 293, 294, 294, 295, 295, 317, 351, 351, 351, 351, 352, 352, 420, 422, 424, 433, 435, 437], "ζ = 1/4*": [72, 82, 82, 83, 88, 98, 99, 100, 122, 138, 139, 140, 191, 218, 231, 253, 274, 290, 307, 308, 309, 334, 334, 335, 345, 345, 345, 353, 354, 354, 391, 392, 394, 412, 414, 416], "ζ = 1/2": [108, 129, 130, 131, 133, 135, 142, 144, 146, 173, 174, 174, 201, 224, 246, 251, 272, 274, 319, 320, 321, 336, 337, 338, 341, 343, 346, 368, 368, 369, 370, 370, 371, 407, 407, 407]}, "(ζ, ζ, 0)": {"ζ = 0": [0, 0, 0, 16, 16, 18, 18, 24, 24, 28, 31, 42, 178, 178, 253, 254, 255, 293, 293, 294, 294, 295, 295, 317, 351, 351, 351, 351, 352, 352, 420, 422, 424, 433, 435, 437], "ζ = 1/3": [107, 138, 142, 142, 142, 151, 151, 151, 156, 182, 182, 182, 215, 227, 230, 263, 264, 268, 332, 332, 333, 350, 351, 351, 351, 351, 351, 354, 355, 356, 357, 358, 359, 395, 395, 395], "ζ = 1/2": [108, 129, 130, 131, 133, 135, 142, 144, 146, 173, 174, 174, 201, 224, 246, 251, 272, 274, 319, 320, 321, 336, 337, 338, 341, 343, 346, 368, 368, 369, 370, 370, 371, 407, 407, 407]}, "(0, 0, ζ)": {"ζ = 0": [0, 0, 0, 16, 16, 18, 18, 24, 24, 28, 31, 42, 178, 178, 253, 253, 255, 293, 293, 294, 294, 295, 295, 317, 351, 351, 351, 351, 352, 352, 420, 422, 424, 434, 435, 437], "ζ = 1/4*": [5, 5, 8, 13, 13, 20, 20, 23, 24, 24, 35, 42, 178, 178, 253, 253, 255, 293, 293, 294, 294, 295, 295, 317, 351, 351, 351, 351, 352, 352, 420, 422, 424, 434, 435, 437], "ζ = 1/2": [9, 9, 10, 10, 15, 17, 22, 22, 23, 23, 37, 40, 178, 178, 253, 253, 255, 293, 293, 294, 294, 295, 295, 317, 351, 351, 351, 351, 352, 352, 420, 422, 424, 434, 435, 437]}}, "density_of_states": {"bin_width_cm-1": 25, "percent_of_modes": [0, 2, 2, 3, 7, 13, 5, 2, 3, 4, 7, 2, 7, 17, 15, 3, 8, 0]}, "mean_frequency_cm-1": 260, "mean_frequency_by_element_cm-1": {"W": 174, "Se": 209, "S": 334}, "debye_temperature_of_the_mean_frequency_K": 499, "widest_gap_cm-1": 0, "zero_point_energy_meV_per_atom": 48.3, "vibrational_free_energy_meV_per_atom": {"50 K": 48, "100 K": 46, "200 K": 34, "298 K": 13, "600 K": -90, "1000 K": -286}, "vibrational_entropy_J_per_K_mol_atoms": {"50 K": 1.8, "100 K": 6.3, "200 K": 16.3, "298 K": 24.3, "600 K": 40.4, "1000 K": 52.8}, "isochoric_heat_capacity_J_per_K_mol_atoms": {"50 K": 3.7, "100 K": 10.1, "200 K": 18.4, "298 K": 21.5, "600 K": 24.0, "1000 K": 24.6}, "isochoric_specific_heat_at_298_K_J_per_g_K": 0.238, "mean_on_site_force_constant_N_per_m": {"W": 426, "Se": 221, "S": 222}, "rms_displacement_along_one_axis_at_298_K_Å": null, "rms_displacement_along_one_axis_at_0_K_Å": null, "rms_displacement_by_axis_at_298_K_Å": null}, "ground_state": {"method": "r²SCAN+rVV10", "program": "dft", "energy_above_hull_meV_per_atom": 10, "magnetic_order": "none"}, "notes_on_the_results": {"notes": ["The optical frequencies at Γ are without the shift of the longitudinal modes, which takes none above the highest.", "The zone's boundary is listed only where a wave doubles the cell. The softest mode there has 62% of its kinetic energy on W, 28% on Se and 10% on S, and moves the atoms mostly perpendicular to c.", "The spectrum has no gap wider than 6 cm⁻¹.", "A mode at Γ or on the zone's boundary is too soft, beside the calculation's noise, to be sure of its frequency or that it's real, so the displacements are unsettled and may be far off, and the sums at 50 to 200 K are less sure than the rest.", "The remaining notes are on the crystal's structure and ground state.", "The crystal's relaxation began in space group P3m1 with 12 atoms in the primitive cell, and ended within 0.03 Å of the higher symmetry of space group P-6m2.", "At its size, the gap in r²SCAN+rVV10 is typically 20 to 40% too narrow, by our tests, and can be under half the real one."]}, "run_times": {"this_property": ["r²SCAN+rVV10 single point (12 atoms, 216 k-points): 30 s on 4 vCPUs (AMD EPYC).", "r²SCAN+rVV10 single point, 76 runs: from 17 s (12 atoms, 216 k-points) to 3.7 min (72 atoms, 36 k-points) on 16 vCPUs, summing to 1.7 h.", "r²SCAN DFPT permittivity and Born charges with their ground state (12 atoms, 200 k-points, further k-points of its own for the field's response): 34 s on 16 vCPUs (AMD EPYC).", "phonopy, phonon spectrum and thermal properties from given force constants (12 atoms): 4 s on 4 vCPUs (Intel Xeon).", "phonopy, phonon density of states from given force constants (12 atoms): 2 s on 4 vCPUs (Intel Xeon).", "phonopy, phonon dispersion from given force constants (12 atoms): 1 s on 4 vCPUs (Intel Xeon).", "Together these used 27 vCPU-hours."]}}